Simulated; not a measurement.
{"formula": "ThBrF3", "space_group": "Pnma", "property": "effective masses", "method": {"name": "r²SCAN without spin–orbit coupling or phonons, as the bare bands' conductivity masses, averaged over each edge's carriers at 300 K", "program": "The DFT code and BoltzTraP2 26.3.1"}, "notes": ["A carrier's mass is the harmonic mean over directions.", "The distance to the next band is the least at one k-point, among the states within 0.1 eV of the edge.", "Values are capped at 50 mₑ. A heavier mass is only rough, and the interpolation's noise can make it far too light.", "In reality an actinide's 5f bands are much changed by spin–orbit coupling and by correlation, which are left out, so the figures for any edge that is made of them are only a rough guide.", "The remaining notes are on the crystal's structure and ground state.", "The gap of a halide in r²SCAN is typically 25 to 35% too narrow, by our tests."], "caution": "Some of these results are doubtful; see the notes after them.", "structure": {"cell": {"a": 8.342, "b": 4.015, "c": 10.416}, "sites": [["Th", "4c", 0.1232, 0.25, 0.1515], ["Br", "4c", 0.1759, 0.25, 0.5017], ["F", "4c", 0.0357, 0.25, 0.9319], ["F", "4c", 0.3843, 0.25, 0.2405], ["F", "4c", 0.3566, 0.25, 0.7605]], "relaxed_in": "r²SCAN", "starting_structure": "a calculated one from the Alexandria database"}, "values": {"electron_mass_mₑ": 5.8, "electron_masses_by_direction_mₑ": {"along b": 3.3, "along a": 6.4, "along c": 17}, "electron_density_of_states_mass_mₑ": 5.4, "effective_density_of_conduction_states_at_300_K_per_cm3": 3.2e+20, "conduction_bottom_at": "Γ", "distance_to_the_next_conduction_band_eV": 0.0, "hole_mass_mₑ": 2.3, "hole_masses_by_direction_mₑ": {"along a": 1.0, "along b": 3.1, "along c": "over 50"}, "hole_density_of_states_mass_mₑ": 4.8, "effective_density_of_valence_states_at_300_K_per_cm3": 2.7e+20, "valence_top_at": "Γ", "distance_to_the_next_valence_band_eV": 0.0}, "ground_state": {"method": "r²SCAN", "program": "dft", "energy_above_hull_meV_per_atom": 0, "magnetic_order": "none"}, "notes_on_the_results": {"notes": ["Holes, whose edge lies at Γ: 1.04 mₑ along a, 3.07 along b and 120 along c, with a harmonic mean of 2.31. Their density-of-states mass, with all bands and valleys, is 4.82 mₑ. At the edge's own wavevector, the next band lies 0.02 eV lower. Among the states within 0.1 eV of the edge, that vertical distance falls to zero."], "on_the_method": {"known_error": "We have no test on bands as narrow as its electrons', whose masses depend strongly on the functional, and whose real carriers often hop as small polarons."}}, "run_times": {"this_property": ["r²SCAN single point with band energies, 5 runs (20 atoms, 36 k-points): from 5 s (bands at 36 k-points) to 22 s (bands at 320 k-points) on 16 vCPUs (AMD EPYC), summing to 68 s.", "r²SCAN single point with band energies (20 atoms, 36 k-points, bands at 1 k-point): 12 s on 4 vCPUs (Intel Xeon).", "BoltzTraP2, band interpolation and Boltzmann transport (20 atoms, 21 bands, 308 irreducible k-points): 7 s on 4 vCPUs (Intel Xeon).", "Together these used 19 vCPU-minutes."]}}